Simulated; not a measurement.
{"series": "A molecule breaks one of a surface atom's bonds (the etchant: HCl; the proton's relay: none; the surface: amorphous SiO₂ with 4.1 OH per nm²; the site: 1; the atom's end groups at first: Cl; the kind of bond: one to the solid; the earlier steps' gas: HCl)", "what_changes": "the number of earlier steps on that atom", "about": "These values are gathered from the members' own records, and the series may have further members that aren't given here. A pair of members is compared in the methods that have both. The methods disagree on it if two put it in opposite orders, each by more than any stated margin, and it's otherwise too close to tell if one is within that margin. Signs are counted likewise. A percentage is null where the mean size is within the margin. Agreement between methods doesn't show that they're right.", "quantities": [{"quantity": "the barrier from the lowest earlier minimum on the surface to the saddle, in eV", "methods_and_checks": [{"for": ["0, (*O)₃SiCl, bond to *O (a back bond)", "1, (*O)₂SiCl₂, bond to *O (a back bond)"], "about": "Plane-wave PAW DFT on slabs in VASP 6.6.1, with no zero-point terms. A learned potential proposed the structures, r²SCAN+rVV10 converged them, and any other method is a single point on those. Where 17 saddles from the same search were set against experiments, mostly for small molecules on silicon and metals, r²SCAN+rVV10's energy from the gas was off by 0.38 eV on average (70% of their mean size), and too low in 16. Against seven measured activation energies of eliminations from silanes, halodisilanes and germanes in the gas, r²SCAN+rVV10 with zero-point terms was off by 0.18 eV on average (8%), and missed our mark on the changes between like reactions (0.28 eV off, or about 100% of their mean size). On those molecules ωB97M-V (7%) and CCSD(T) (5%) met our marks. The highest step of one atom's removal didn't predict the measured activation energies of eight whole etches of Si and SiO₂, and missed our mark. Three of those, all by halogens or their atoms, had a stage for which no path to a stable product was found, and the other five were off by 0.8 eV on average (about 80%). These checks, and any counts of repeated searches, are from calculations in our DFT code, another code. The quickest 26 of 28 steps that were searched afresh in both codes had the same sort of outcome, though in one a search found only a part of the path. Their r²SCAN+rVV10 barriers and other energies differed by a mean 0.018 eV (under 2%), and by at most 0.05 eV but for two reaction energies (0.13 and 0.28 eV), whose searches probably found different products. The other 2 weren't compared. RPBE has no dispersion term, so can put a state that dispersion binds, as it does a large adsorbed molecule, far too high. The methods' agreement is therefore also counted without it. A value “on a cluster” is a hybrid's on the slab, corrected to the named method on a cluster that is cut from it, and so isn't independent of that hybrid's."}, {"for": ["2, (*O)SiCl₃, bond to *O (a back bond)"], "about": "Plane-wave PAW DFT on slabs in VASP 6.6.1, with no zero-point terms. A learned potential proposed the structures, r²SCAN+rVV10 converged them, and any other method is a single point on those. Where 17 saddles from the same search were set against experiments, mostly for small molecules on silicon and metals, r²SCAN+rVV10's energy from the gas was off by 0.38 eV on average (70% of their mean size), and too low in 16. Against seven measured activation energies of eliminations from silanes, halodisilanes and germanes in the gas, r²SCAN+rVV10 with zero-point terms was off by 0.18 eV on average (8%), and missed our mark on the changes between like reactions (0.28 eV off, or about 100% of their mean size). On those molecules ωB97M-V (7%) and CCSD(T) (5%) met our marks. The highest step of one atom's removal didn't predict the measured activation energies of eight whole etches of Si and SiO₂, and missed our mark. Three of those, all by halogens or their atoms, had a stage for which no path to a stable product was found, and the other five were off by 0.8 eV on average (about 80%). These checks, and any counts of repeated searches, are from calculations in our DFT code, another code. The quickest 26 of 28 steps that were searched afresh in both codes had the same sort of outcome, though in one a search found only a part of the path. Their r²SCAN+rVV10 barriers and other energies differed by a mean 0.018 eV (under 2%), and by at most 0.05 eV but for two reaction energies (0.13 and 0.28 eV), whose searches probably found different products. The other 2 weren't compared. RPBE has no dispersion term, so can put a state that dispersion binds, as it does a large adsorbed molecule, far too high. The methods' agreement is therefore also counted without it."}], "agreement": {"margin": 0.03, "all methods but CCSD(T) on a cluster and RPBE and ωB97M-V on a cluster": {"on_each_pair's_order": {"agree": 1, "disagree": 0}}, "all methods": {"on_each_pair's_order": {"agree": 1, "disagree": 0}}, "HSE06-D3(BJ) against r²SCAN+rVV10": {"on_each_pair's_order": {"agree": 1, "disagree": 0}, "mean_difference": 0.055, "mean_absolute_difference_as_percent_of_the_mean_size": 4.1}, "rev-vdW-DF2 against r²SCAN+rVV10": {"on_each_pair's_order": {"agree": 1, "disagree": 0}, "mean_difference": -0.085, "mean_absolute_difference_as_percent_of_the_mean_size": 6.3}, "CCSD(T) on a cluster against r²SCAN+rVV10": {"on_each_pair's_order": {"agree": 1, "disagree": 0}, "mean_difference": 0.265, "mean_absolute_difference_as_percent_of_the_mean_size": 19.6}, "RPBE against r²SCAN+rVV10": {"on_each_pair's_order": {"agree": 1, "disagree": 0}, "mean_difference": 0.1, "mean_absolute_difference_as_percent_of_the_mean_size": 7.4}, "ωB97M-V on a cluster against r²SCAN+rVV10": {"on_each_pair's_order": {"agree": 1, "disagree": 0}, "mean_difference": 0.145, "mean_absolute_difference_as_percent_of_the_mean_size": 10.7}}}, {"quantity": "the largest rise on the whole way from the reactants to the products, any desorption included, in eV", "methods_and_checks": [{"for": ["0, (*O)₃SiCl, bond to *O (a back bond)", "1, (*O)₂SiCl₂, bond to *O (a back bond)"], "about": "Plane-wave PAW DFT on slabs in VASP 6.6.1, with no zero-point terms. A learned potential proposed the structures, r²SCAN+rVV10 converged them, and any other method is a single point on those. Where 17 saddles from the same search were set against experiments, mostly for small molecules on silicon and metals, r²SCAN+rVV10's energy from the gas was off by 0.38 eV on average (70% of their mean size), and too low in 16. Against seven measured activation energies of eliminations from silanes, halodisilanes and germanes in the gas, r²SCAN+rVV10 with zero-point terms was off by 0.18 eV on average (8%), and missed our mark on the changes between like reactions (0.28 eV off, or about 100% of their mean size). On those molecules ωB97M-V (7%) and CCSD(T) (5%) met our marks. The highest step of one atom's removal didn't predict the measured activation energies of eight whole etches of Si and SiO₂, and missed our mark. Three of those, all by halogens or their atoms, had a stage for which no path to a stable product was found, and the other five were off by 0.8 eV on average (about 80%). These checks, and any counts of repeated searches, are from calculations in our DFT code, another code. The quickest 26 of 28 steps that were searched afresh in both codes had the same sort of outcome, though in one a search found only a part of the path. Their r²SCAN+rVV10 barriers and other energies differed by a mean 0.018 eV (under 2%), and by at most 0.05 eV but for two reaction energies (0.13 and 0.28 eV), whose searches probably found different products. The other 2 weren't compared. RPBE has no dispersion term, so can put a state that dispersion binds, as it does a large adsorbed molecule, far too high. The methods' agreement is therefore also counted without it. A value “on a cluster” is a hybrid's on the slab, corrected to the named method on a cluster that is cut from it, and so isn't independent of that hybrid's."}, {"for": ["2, (*O)SiCl₃, bond to *O (a back bond)"], "about": "Plane-wave PAW DFT on slabs in VASP 6.6.1, with no zero-point terms. A learned potential proposed the structures, r²SCAN+rVV10 converged them, and any other method is a single point on those. Where 17 saddles from the same search were set against experiments, mostly for small molecules on silicon and metals, r²SCAN+rVV10's energy from the gas was off by 0.38 eV on average (70% of their mean size), and too low in 16. Against seven measured activation energies of eliminations from silanes, halodisilanes and germanes in the gas, r²SCAN+rVV10 with zero-point terms was off by 0.18 eV on average (8%), and missed our mark on the changes between like reactions (0.28 eV off, or about 100% of their mean size). On those molecules ωB97M-V (7%) and CCSD(T) (5%) met our marks. The highest step of one atom's removal didn't predict the measured activation energies of eight whole etches of Si and SiO₂, and missed our mark. Three of those, all by halogens or their atoms, had a stage for which no path to a stable product was found, and the other five were off by 0.8 eV on average (about 80%). These checks, and any counts of repeated searches, are from calculations in our DFT code, another code. The quickest 26 of 28 steps that were searched afresh in both codes had the same sort of outcome, though in one a search found only a part of the path. Their r²SCAN+rVV10 barriers and other energies differed by a mean 0.018 eV (under 2%), and by at most 0.05 eV but for two reaction energies (0.13 and 0.28 eV), whose searches probably found different products. The other 2 weren't compared. RPBE has no dispersion term, so can put a state that dispersion binds, as it does a large adsorbed molecule, far too high. The methods' agreement is therefore also counted without it."}], "agreement": {"margin": 0.03, "all methods but CCSD(T) on a cluster and RPBE and ωB97M-V on a cluster": {"on_each_pair's_order": {"agree": 1, "disagree": 0}}, "all methods": {"on_each_pair's_order": {"agree": 1, "disagree": 0}}, "HSE06-D3(BJ) against r²SCAN+rVV10": {"on_each_pair's_order": {"agree": 1, "disagree": 0}, "mean_difference": 0.055, "mean_absolute_difference_as_percent_of_the_mean_size": 4.1}, "rev-vdW-DF2 against r²SCAN+rVV10": {"on_each_pair's_order": {"agree": 1, "disagree": 0}, "mean_difference": -0.085, "mean_absolute_difference_as_percent_of_the_mean_size": 6.3}, "CCSD(T) on a cluster against r²SCAN+rVV10": {"on_each_pair's_order": {"agree": 1, "disagree": 0}, "mean_difference": 0.265, "mean_absolute_difference_as_percent_of_the_mean_size": 19.6}, "RPBE against r²SCAN+rVV10": {"on_each_pair's_order": {"agree": 1, "disagree": 0}, "mean_difference": 0.1, "mean_absolute_difference_as_percent_of_the_mean_size": 7.4}, "ωB97M-V on a cluster against r²SCAN+rVV10": {"on_each_pair's_order": {"agree": 1, "disagree": 0}, "mean_difference": 0.145, "mean_absolute_difference_as_percent_of_the_mean_size": 10.7}}}, {"quantity": "the saddle's energy from the gas, in eV", "methods_and_checks": [{"for": ["0, (*O)₃SiCl, bond to *O (a back bond)", "1, (*O)₂SiCl₂, bond to *O (a back bond)"], "about": "Plane-wave PAW DFT on slabs in VASP 6.6.1, with no zero-point terms. A learned potential proposed the structures, r²SCAN+rVV10 converged them, and any other method is a single point on those. Where 17 saddles from the same search were set against experiments, mostly for small molecules on silicon and metals, r²SCAN+rVV10's energy from the gas was off by 0.38 eV on average (70% of their mean size), and too low in 16. Against seven measured activation energies of eliminations from silanes, halodisilanes and germanes in the gas, r²SCAN+rVV10 with zero-point terms was off by 0.18 eV on average (8%), and missed our mark on the changes between like reactions (0.28 eV off, or about 100% of their mean size). On those molecules ωB97M-V (7%) and CCSD(T) (5%) met our marks. The highest step of one atom's removal didn't predict the measured activation energies of eight whole etches of Si and SiO₂, and missed our mark. Three of those, all by halogens or their atoms, had a stage for which no path to a stable product was found, and the other five were off by 0.8 eV on average (about 80%). These checks, and any counts of repeated searches, are from calculations in our DFT code, another code. The quickest 26 of 28 steps that were searched afresh in both codes had the same sort of outcome, though in one a search found only a part of the path. Their r²SCAN+rVV10 barriers and other energies differed by a mean 0.018 eV (under 2%), and by at most 0.05 eV but for two reaction energies (0.13 and 0.28 eV), whose searches probably found different products. The other 2 weren't compared. RPBE has no dispersion term, so can put a state that dispersion binds, as it does a large adsorbed molecule, far too high. The methods' agreement is therefore also counted without it. A value “on a cluster” is a hybrid's on the slab, corrected to the named method on a cluster that is cut from it, and so isn't independent of that hybrid's."}, {"for": ["2, (*O)SiCl₃, bond to *O (a back bond)"], "about": "Plane-wave PAW DFT on slabs in VASP 6.6.1, with no zero-point terms. A learned potential proposed the structures, r²SCAN+rVV10 converged them, and any other method is a single point on those. Where 17 saddles from the same search were set against experiments, mostly for small molecules on silicon and metals, r²SCAN+rVV10's energy from the gas was off by 0.38 eV on average (70% of their mean size), and too low in 16. Against seven measured activation energies of eliminations from silanes, halodisilanes and germanes in the gas, r²SCAN+rVV10 with zero-point terms was off by 0.18 eV on average (8%), and missed our mark on the changes between like reactions (0.28 eV off, or about 100% of their mean size). On those molecules ωB97M-V (7%) and CCSD(T) (5%) met our marks. The highest step of one atom's removal didn't predict the measured activation energies of eight whole etches of Si and SiO₂, and missed our mark. Three of those, all by halogens or their atoms, had a stage for which no path to a stable product was found, and the other five were off by 0.8 eV on average (about 80%). These checks, and any counts of repeated searches, are from calculations in our DFT code, another code. The quickest 26 of 28 steps that were searched afresh in both codes had the same sort of outcome, though in one a search found only a part of the path. Their r²SCAN+rVV10 barriers and other energies differed by a mean 0.018 eV (under 2%), and by at most 0.05 eV but for two reaction energies (0.13 and 0.28 eV), whose searches probably found different products. The other 2 weren't compared. RPBE has no dispersion term, so can put a state that dispersion binds, as it does a large adsorbed molecule, far too high. The methods' agreement is therefore also counted without it."}], "agreement": {"margin": 0.03, "all methods but CCSD(T) on a cluster and RPBE and ωB97M-V on a cluster": {"on_each_pair's_order": {"agree": 1, "disagree": 0}}, "all methods": {"on_each_pair's_order": {"agree": 1, "disagree": 0}}, "HSE06-D3(BJ) against r²SCAN+rVV10": {"on_each_pair's_order": {"agree": 1, "disagree": 0}, "mean_difference": 0.04, "mean_absolute_difference_as_percent_of_the_mean_size": 4.3}, "rev-vdW-DF2 against r²SCAN+rVV10": {"on_each_pair's_order": {"agree": 1, "disagree": 0}, "mean_difference": -0.07, "mean_absolute_difference_as_percent_of_the_mean_size": 7.6}, "CCSD(T) on a cluster against r²SCAN+rVV10": {"on_each_pair's_order": {"agree": 1, "disagree": 0}, "mean_difference": 0.265, "mean_absolute_difference_as_percent_of_the_mean_size": 28.6}, "RPBE against r²SCAN+rVV10": {"on_each_pair's_order": {"agree": 1, "disagree": 0}, "mean_difference": 0.47, "mean_absolute_difference_as_percent_of_the_mean_size": 50.8}, "ωB97M-V on a cluster against r²SCAN+rVV10": {"on_each_pair's_order": {"agree": 1, "disagree": 0}, "mean_difference": 0.135, "mean_absolute_difference_as_percent_of_the_mean_size": 14.6}}}, {"quantity": "the adsorption energy, in eV"}, {"quantity": "the reaction energy, in eV", "methods_and_checks": [{"for": ["0, (*O)₃SiCl, bond to *O (a back bond)", "1, (*O)₂SiCl₂, bond to *O (a back bond)"], "about": "Plane-wave PAW DFT on slabs in VASP 6.6.1, with no zero-point terms. A learned potential proposed the structures, r²SCAN+rVV10 converged them, and any other method is a single point on those. Where 17 saddles from the same search were set against experiments, mostly for small molecules on silicon and metals, r²SCAN+rVV10's energy from the gas was off by 0.38 eV on average (70% of their mean size), and too low in 16. Against seven measured activation energies of eliminations from silanes, halodisilanes and germanes in the gas, r²SCAN+rVV10 with zero-point terms was off by 0.18 eV on average (8%), and missed our mark on the changes between like reactions (0.28 eV off, or about 100% of their mean size). On those molecules ωB97M-V (7%) and CCSD(T) (5%) met our marks. The highest step of one atom's removal didn't predict the measured activation energies of eight whole etches of Si and SiO₂, and missed our mark. Three of those, all by halogens or their atoms, had a stage for which no path to a stable product was found, and the other five were off by 0.8 eV on average (about 80%). These checks, and any counts of repeated searches, are from calculations in our DFT code, another code. The quickest 26 of 28 steps that were searched afresh in both codes had the same sort of outcome, though in one a search found only a part of the path. Their r²SCAN+rVV10 barriers and other energies differed by a mean 0.018 eV (under 2%), and by at most 0.05 eV but for two reaction energies (0.13 and 0.28 eV), whose searches probably found different products. The other 2 weren't compared. RPBE has no dispersion term, so can put a state that dispersion binds, as it does a large adsorbed molecule, far too high. The methods' agreement is therefore also counted without it. A value “on a cluster” is a hybrid's on the slab, corrected to the named method on a cluster that is cut from it, and so isn't independent of that hybrid's."}, {"for": ["2, (*O)SiCl₃, bond to *O (a back bond)"], "about": "Plane-wave PAW DFT on slabs in VASP 6.6.1, with no zero-point terms. A learned potential proposed the structures, r²SCAN+rVV10 converged them, and any other method is a single point on those. Where 17 saddles from the same search were set against experiments, mostly for small molecules on silicon and metals, r²SCAN+rVV10's energy from the gas was off by 0.38 eV on average (70% of their mean size), and too low in 16. Against seven measured activation energies of eliminations from silanes, halodisilanes and germanes in the gas, r²SCAN+rVV10 with zero-point terms was off by 0.18 eV on average (8%), and missed our mark on the changes between like reactions (0.28 eV off, or about 100% of their mean size). On those molecules ωB97M-V (7%) and CCSD(T) (5%) met our marks. The highest step of one atom's removal didn't predict the measured activation energies of eight whole etches of Si and SiO₂, and missed our mark. Three of those, all by halogens or their atoms, had a stage for which no path to a stable product was found, and the other five were off by 0.8 eV on average (about 80%). These checks, and any counts of repeated searches, are from calculations in our DFT code, another code. The quickest 26 of 28 steps that were searched afresh in both codes had the same sort of outcome, though in one a search found only a part of the path. Their r²SCAN+rVV10 barriers and other energies differed by a mean 0.018 eV (under 2%), and by at most 0.05 eV but for two reaction energies (0.13 and 0.28 eV), whose searches probably found different products. The other 2 weren't compared. RPBE has no dispersion term, so can put a state that dispersion binds, as it does a large adsorbed molecule, far too high. The methods' agreement is therefore also counted without it."}], "agreement": {"margin": 0.03, "all methods but RPBE and CCSD(T) on a cluster and ωB97M-V on a cluster": {"on_each_pair's_order": {"agree": 3, "disagree": 0}}, "all methods": {"on_each_pair's_order": {"agree": 2, "disagree": 1}}, "HSE06-D3(BJ) against r²SCAN+rVV10": {"on_each_pair's_order": {"agree": 3, "disagree": 0}, "mean_difference": -0.01, "mean_absolute_difference_as_percent_of_the_mean_size": 9.4}, "rev-vdW-DF2 against r²SCAN+rVV10": {"on_each_pair's_order": {"agree": 3, "disagree": 0}, "mean_difference": -0.04, "mean_absolute_difference_as_percent_of_the_mean_size": 8.7}, "RPBE against r²SCAN+rVV10": {"on_each_pair's_order": {"agree": 2, "disagree": 1}, "mean_difference": -0.147, "mean_absolute_difference_as_percent_of_the_mean_size": 43.5}}}]}